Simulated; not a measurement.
{"formula": "CoIn2", "space_group": "P-1", "property": "surface energy and work function", "of": {"face": "(0 1 0)", "terminations": ["In, with Co at 0.62 Å beneath it as cut", "In, with In at 0.12 Å, In at 1.58 Å and 2 Co at 2.30 Å beneath it as cut"]}, "method": {"name": "r²SCAN on a slab", "program": "dft", "known_error": "In our r²SCAN tests on four faces of Fe and Ni, work functions were 0.25 to 1.0 eV too low, and Fe's mean surface energy matched measurement; other magnets' are untested."}, "notes": ["The slab was started in the crystal's magnetic order, and no other was tried at the face.", "The surface stress is rough: in our test on one face of a metal, it went from 0.8 to 1.9 N/m with the mesh and the thickness.", "The moments are sizes, for each element's outermost atoms, however deep those lie. Each is within a sphere whose radius is about 0.4 of its atom's shortest bond, so a change in that bond at the face changes the value by that alone.", "The cut breaks 32.1 In–In (3.06 to 3.52 Å) and 16.0 Co–In (2.67 to 2.75 Å) bonds per nm², for the two new faces together.", "The slab's two sides differ, so its energy and stress are their means, and any pair of numbers is in the order of the terminations.", "The slab is bare and stoichiometric. A learned potential (PET-OMat) chose its cut and starting positions, from which r²SCAN relaxed it, with its middle held. A reconstruction may have been missed, and no other thickness was tried.", "The remaining notes are on the crystal's structure and ground state.", "r²SCAN puts the magnetic metals Cr, Fe and Co too low in energy beside many of their compounds, so one that has been made can seem unstable, most of all where that element is among its competing phases.", "r²SCAN can give a metal moments that are too large, or that the real one lacks, and can choose the wrong order."], "caution": "Some of these results are doubtful; see the notes after them.", "structure": {"cell": {"a": 5.32, "b": 9.301, "c": 9.382, "alpha": 104.52, "beta": 90.07, "gamma": 97.79}, "sites": [["Co", "2i", 0.0161, 0.494, 0.2493], ["Co", "2i", 0.1107, 0.0051, 0.3909], ["Co", "2i", 0.3891, 0.9943, 0.109], ["Co", "2i", 0.48, 0.504, 0.2507], ["In", "2i", 0.1303, 0.0767, 0.8908], ["In", "2i", 0.1866, 0.2565, 0.6076], ["In", "2i", 0.1952, 0.2417, 0.2706], ["In", "2i", 0.2306, 0.4195, 0.976], ["In", "2i", 0.2687, 0.5802, 0.5237], ["In", "2i", 0.302, 0.7569, 0.2297], ["In", "2i", 0.3165, 0.7435, 0.8919], ["In", "2i", 0.3699, 0.9257, 0.6104]], "relaxed_in": "r²SCAN", "starting_structure": "a measured one from the Crystallography Open Database", "slab": {"atoms": 48, "thickness_A": 17.8, "surface_cell": {"a": 5.32, "b": 9.38, "gamma": 90.1}}}, "values": {"mean_surface_energy_J_per_m2": 0.78, "work_function_eV": [4.24, 4.4], "mean_tensile_surface_stress_averaged_over_directions_N_per_m": 1.9, "outer_atoms_move_out_from_slab_middle_A": [{"In": 0.07}, {"In": 0.08}], "moment_within_spheres_of_topmost_atoms_μB": [{"Co": 1.71}, {"Co": 1.54}], "their_moment_within_spheres_in_the_crystal_μB": [{"Co": 1.33}, {"Co": 1.48}]}, "ground_state": {"method": "r²SCAN", "program": "dft", "energy_above_hull_meV_per_atom": 54, "magnetic_order": "ferrimagnetic", "kind_of_order_is_decided_in_this_method": false}, "notes_on_the_results": {"notes": ["Another cut of this face, which the learned potential puts about as low or lower, wasn't calculated to the end or failed a check.", "The remaining notes are on the crystal's structure and ground state.", "The crystal's relaxation began in space group Fddd with 12 atoms in the primitive cell, and didn't keep that symmetry.", "The magnetic order is undecided, since the lowest states are too close to rank with confidence."]}, "run_times": {"this_property": ["The learned potential PET-OMat, first guess at the structure, which DFT may not use (24 atoms): 7 s on 4 vCPUs (AMD EPYC).", "The learned potential PET-OMat, screening and relaxations of candidate slabs, 3 runs (at most 96 atoms): from 1.8 min (1 face) to 6.2 min (15 faces) on 16 vCPUs (AMD EPYC), summing to 11 min.", "r²SCAN relaxation in a fixed cell, 4 runs (spin-polarised, cell with vacuum): from 99 min (48 atoms, 28 k-points, 6 steps) to 11 h (72 atoms, 16 k-points, 11 steps) on 16 vCPUs (AMD EPYC), summing to 22 h.", "r²SCAN relaxation in a fixed cell (48 atoms, 28 k-points, spin-polarised, cell with vacuum, 7 steps): 4.6 h on 32 vCPUs (Intel Xeon).", "r²SCAN single point, 7 runs (spin-polarised): from 13 min (24 atoms, 480 k-points) to 43 min (48 atoms, 66 k-points, cell with vacuum) on 32 vCPUs (AMD EPYC), summing to 3.0 h.", "r²SCAN relaxation in a fixed cell, with its SCF unconverged (48 atoms, 28 k-points, spin-polarised, cell with vacuum): 25 min on 16 vCPUs (AMD EPYC).", "r²SCAN single point, with its SCF unconverged, 2 runs (48 atoms, 66 k-points, spin-polarised, cell with vacuum): 68 min to 2.0 h each on 32 vCPUs (AMD EPYC).", "r²SCAN single point, out of memory (48 atoms, 66 k-points, spin-polarised, cell with vacuum): 4 s on 32 vCPUs (AMD EPYC).", "Together these used 697 vCPU-hours.", "These runs were for 5 cuts of its faces together."]}}